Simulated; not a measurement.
{"formula": "Ti11Au4Zn9", "space_group": "Cmmm", "property": "plasma frequency and Fermi velocity", "method": {"name": "r²SCAN", "program": "The DFT code and BoltzTraP2 26.3.1", "known_error": "In our tests on 28 metals, its plasma frequencies missed the measured ones by 13% in the median and were mostly too high, most of all in the magnets Fe and FeSn, at 1.7 and 2.6 times the measured."}, "notes": ["BoltzTraP2 interpolated the bands from 1720 irreducible k-points. The sums over the Fermi surface are at 300 K, without spin–orbit coupling. The plasma frequency is Drude's, unscreened. All electrons are taken to have one mean free path λ, which isn't calculated. Correlations that make electrons heavier are left out.", "These are the figures of the magnetic order that is given, and can change much with that order.", "The remaining notes are on the crystal's structure and ground state.", "r²SCAN can give a metal moments that are too large, or that the real one lacks, and can choose the wrong order."], "caution": "The crystal's structure or ground state is in some doubt; see the notes after the results.", "values": {"plasma_frequency_eV": 2.53, "rms_fermi_velocity_1e5_m_per_s": 2.82, "resistivity_times_mean_free_path_1e-16_ohm_m2": 23.7, "lowest_plasma_frequency_eV": 1.24, "highest_plasma_frequency_eV": 3.42, "resistivity_times_mean_free_path_along_best_axis_1e-16_ohm_m2": 14.0, "resistivity_times_mean_free_path_along_worst_axis_1e-16_ohm_m2": 75.8, "spin_polarisation_of_current_percent": 19}, "structure": {"cell": {"a": 12.777, "b": 20.536, "c": 2.933}, "sites": [["Ti", "2a", 0, 0, 0], ["Ti", "4g", 0.2232, 0, 0], ["Ti", "4i", 0, 0.1823, 0], ["Ti", "4i", 0, 0.3686, 0], ["Ti", "8p", 0.2215, 0.1829, 0], ["Au", "8q", 0.1687, 0.408, 0.5], ["Zn", "2c", 0.5, 0, 0.5], ["Zn", "8q", 0.1056, 0.2748, 0.5], ["Zn", "8q", 0.11, 0.0909, 0.5]], "relaxed_in": "r²SCAN", "starting_structure": "a calculated one from the Alexandria database"}, "ground_state": {"method": "r²SCAN", "program": "dft", "energy_above_hull_meV_per_atom": 63, "magnetic_order": "ferrimagnetic", "kind_of_order_is_decided_in_this_method": false}, "notes_on_the_results": {"notes": ["The plasma frequency is 3.42 eV along c, 2.44 along a and 1.24 along b, with a root mean square of 2.53.", "The resistivity times λ is 14.0 × 10⁻¹⁶ Ω m² along c, 23.9 along a and 75.8 along b, with a harmonic mean of 23.7.", "The mean plasma frequency is 1.95 eV for the majority spin and 1.61 eV for the minority spin, which add in squares. In these sums the two spins have 0.28 and 0.21 states per eV and atom, with root-mean-square velocities of 2.89 and 2.74 × 10⁵ m/s. With one relaxation time, the current's spin polarisation is 19%, in favour of the majority spin.", "The remaining notes are on the crystal's structure and ground state.", "The magnetic order is undecided, since the lowest states are too close to rank with confidence."]}, "run_times": {"this_property": ["r²SCAN single point with band energies, 13 runs (24 atoms, 240 k-points, spin-polarised): from 79 s (bands at 45 k-points) to 6.9 min (bands at 320 k-points) on 16 vCPUs (Intel Xeon), summing to 51 min.", "BoltzTraP2, band interpolation and Boltzmann transport, 5 runs (24 atoms, 26 bands): from 5 s (108 irreducible k-points) to 18 s (1,720 irreducible k-points) on 4 vCPUs (AMD EPYC), summing to 40 s.", "Together these used 14 vCPU-hours."]}}